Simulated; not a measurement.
{"formula": "MgIn2TiO6", "space_group": "R3", "property": "surface energy and band edges", "of": {"face": "(1 0 -1 1)", "terminations": ["O, with In at 0.27 Å beneath it as cut", "O, with Mg at 0.52 Å beneath it as cut"]}, "method": {"name": "r²SCAN on a slab", "program": "dft"}, "notes": ["The cut breaks 11.5 In–O (2.15 to 2.29 Å), 7.7 Mg–O (2.02 to 2.22 Å) and 3.8 Ti–O (2.08 Å) bonds per nm², for the two new faces together.", "The slab's two sides differ, so its energy and stress are their means, and any pair of numbers is in the order of the terminations.", "The slab is bare and stoichiometric. A learned potential (PET-OMat) chose its cut.", "The remaining notes are on the crystal's structure and ground state.", "In a wide-gap oxide of Ti, V, Nb, Ta, Mo or W, the gap in r²SCAN is typically 0 to 15% below the measured edge of absorption, by our tests."], "caution": "Some of these results are doubtful; see the notes after them.", "structure": {"cell": {"a": 5.292, "c": 14.084}, "sites": [["Mg", "3a", 0, 0, 0], ["In", "3a", 0, 0, 0.2188], ["In", "3a", 0, 0, 0.7144], ["Ti", "3a", 0, 0, 0.502], ["O", "9b", 0.0045, 0.3776, 0.772], ["O", "9b", 0.0237, 0.7215, 0.6011]], "relaxed_in": "r²SCAN", "starting_structure": "a calculated one from the Alexandria database", "slab": {"atoms": 50, "thickness_A": 21.8, "surface_cell": {"a": 5.29, "b": 5.6, "gamma": 118.2}}}, "values": {"mean_surface_energy_J_per_m2": null, "ionisation_energy_eV": null, "electron_affinity_eV": null}, "ground_state": {"method": "r²SCAN", "program": "dft", "energy_above_hull_meV_per_atom": 54, "magnetic_order": "none"}, "notes_on_the_results": {"notes": ["As cut, the slab has an electric field inside, from a polar cut or from charge that passes between its sides, and it wasn't relaxed. Another termination of this face needn't have one. Such a field tilts a slab's levels, and makes its energy depend on its thickness. So its figures are unreliable, and none is given as a value."], "on_the_method": {"known_error": "None applies, since it gives no value."}}, "run_times": {"this_property": ["The learned potential PET-OMat, first guess at the structure, which DFT may not use (10 atoms): 11 s on 4 vCPUs (AMD EPYC).", "The learned potential PET-OMat, screening and relaxations of candidate slabs, 6 runs (at most 128 atoms): from 59 s (1 face) to 11 min (14 faces) on 16 vCPUs (AMD EPYC), summing to 19 min.", "r²SCAN single point, 20 runs: from 14 s (20 atoms, 72 k-points) to 6.2 min (90 atoms, 55 k-points, cell with vacuum) on 16 vCPUs, summing to 34 min.", "r²SCAN single point, 7 runs: from 12 s (10 atoms, 108 k-points) to 57 s (40 atoms, 6 k-points, cell with vacuum) on 4 vCPUs (Intel Xeon), summing to 2.2 min.", "r²SCAN relaxation in a fixed cell, 2 runs (9 k-points, cell with vacuum): 37 s (40 atoms, 6 steps) and 1.8 min (60 atoms, 7 steps) on 16 vCPUs (Intel Xeon).", "r²SCAN single point with band energies (60 atoms, 12 k-points, bands at 29 k-points, cell with vacuum): 1.9 min on 16 vCPUs (Intel Xeon).", "r²SCAN single point with band energies (10 atoms, 4×4×4 k-mesh, bands at 1 k-point): 6 s on 4 vCPUs (Intel Xeon).", "HSE06 single point with band energies (10 atoms, 4×4×4 k-mesh, bands at 2 k-points): 17 s on 16 vCPUs (AMD EPYC).", "HSE06 single point (40 atoms, 6 k-points, cell with vacuum): 73 s on 16 vCPUs (Intel Xeon).", "Together these used 16 vCPU-hours.", "These runs were for 7 cuts of its faces together."]}}